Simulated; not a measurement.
{"formula": "RbKLi2Se2", "space_group": "P4mm", "property": "refractive index and optical absorption", "method": {"name": "r²SCAN+rVV10 by independent particles, moved to HSE06's gap, without excitons, local fields, phonons or spin–orbit coupling", "program": "dft", "known_error": "In our tests on 54 crystals with direct gaps over 1.2 eV, it missed the refractive index measured below the gap by 3% on average, while Abbe numbers were about a quarter too high, and absorption near the edge was often only half the measured."}, "notes": ["The onsets share the error of HSE06's gap. In our tests on 150 semiconductors to which it gave 1 to 4 eV, HSE06 missed the measured gap by 0.3 eV on average, and was up to about 1 eV too narrow in ionic ones.", "The remaining notes are on the crystal's structure and ground state.", "The gap in r²SCAN+rVV10 is typically 20 to 30% too narrow, by our tests."], "caution": "Some of these results are doubtful; see the notes after them.", "values": {"refractive_index_at_long_wavelengths": 1.98, "electronic_permittivity": 3.92, "refractive_index_at_589_nm": 2.06, "refractive_index_at_589_nm_by_polarisation": {"across c": 2.06, "along c": 2.07}, "birefringence_at_long_wavelengths": 0.013, "birefringence_at_589_nm": 0.017, "abbe_number": 16, "onset_of_direct_absorption_at_1_per_μm_eV": 3.53, "onset_above_band_gap_eV": 0.09, "onset_of_direct_absorption_at_10_per_μm_eV": 4.29, "direct_absorption_at_589_nm_per_μm": 0, "efficiency_of_an_ideal_solar_cell_0.5_μm_thick_by_direct_absorption_percent": 1.1}, "structure": {"cell": {"a": 4.524, "c": 7.343}, "sites": [["Rb", "1a", 0, 0, 0], ["K", "1b", 0.5, 0.5, 0.3209], ["Li", "2c", 0.5, 0, 0.6538], ["Se", "1a", 0, 0, 0.4659], ["Se", "1b", 0.5, 0.5, 0.8386]], "relaxed_in": "r²SCAN+rVV10", "starting_structure": "a calculated one from the Open Quantum Materials Database"}, "ground_state": {"method": "r²SCAN+rVV10", "program": "dft", "energy_above_hull_meV_per_atom": 5, "magnetic_order": "none"}, "notes_on_the_results": {"notes": ["Every transition is moved up by 0.41 eV, which makes the least direct gap 3.49 eV, as in HSE06. The band gap in HSE06 is 3.44 eV, and without phonons nothing is absorbed between the two.", "The transition across r²SCAN+rVV10's least direct gap, at Γ, is allowed: its Kane energy 2|p|²/m is 4.63 eV, as a mean over polarisations (6.9 across c and 0.00 along c). That is summed over the 2 transitions within about 0.03 eV of the lowest.", "Some polarisation reaches 1 per μm at 3.51 eV, and at 3.75 eV all of them do, a spread of 0.24 eV. By axis, it is first reached at 3.51 eV across c and 3.75 eV along c.", "Up to 10 eV, the mean ε₂, smoothed by 0.1 eV, has peaks of 6.8 at 5.5 eV and 9.3 at 6.8 eV.", "Spin–orbit coupling, which is left out, narrows the least direct gap by 0.13 eV, and may move the onsets by as much."]}, "run_times": {"this_property": ["HSE06 single point (6 atoms, 32 k-points): 8 s on 16 vCPUs (Intel Xeon).", "r²SCAN+rVV10 single point with independent-particle optics (6 atoms, 108 k-points, 56 bands, k·p interpolation between the k-points): 33 s on 4 vCPUs (Intel Xeon).", "r²SCAN+rVV10 single point with independent-particle optics (6 atoms, 108 k-points, 1 k-point for the optics, 13 empty bands): 15 s on 4 vCPUs (Intel Xeon).", "Together these used 5.3 vCPU-minutes."]}}